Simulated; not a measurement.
{"formula": "AgInTe2", "space_group": "I-42d", "property": "core-level shift in X-ray photoemission", "of": {"line": "Te 3d", "reference": "NiTe₂, in space group 164"}, "method": {"name": "r²SCAN without spin–orbit coupling, with a core electron taken out of one atom in a supercell of 64 atoms, and the valence electrons relaxed (ΔSCF). Our own script subtracts the reference crystal's result", "program": "VASP 6.6.1, with our DFT code and pydefect 0.10.1 for a charged supercell's images", "known_error": "In our tests on 31 lines of mostly covalent crystals with a gap and no oxygen or halogen, it missed the measured shifts by 0.3 eV on average, usually too high, and by about 0.9 in diamond, AlN and ZnS, while in ionic oxides most shifts were about 1 eV too high."}, "notes": ["The hole leaves the supercell charged. The screening part includes a correction of +0.16 eV for its periodic images, with the electrons' permittivity of 9.7 to 9.9 that our DFT code gives in r²SCAN.", "Counted from the valence band's top, as the known error's measurements of such crystals are too, a shift tells as much of that top as of the atom's charge. Counted from the Fermi level, as most spectra are, the line would lie higher by up to that top's real distance from the conduction band. The top is r²SCAN's, whose error differs between kinds of state, so a small shift between two crystals with unlike tops may be the functional's.", "If the valence band's top is mainly of the p states of Te, spin–orbit coupling would raise it, and the shift with it, by tenths of an eV.", "A positive shift is a higher binding energy than the reference's. The initial-state part is from the level's depth in the ground state, and the screening part is positive where the hole is screened less well than in the reference. Satellites, vibrations and surfaces are left out.", "The level's depth is from the crystal's own cell, and the screening part from two runs of the supercell with the same settings, with the hole and without. There the hole's atom is a species of its own, and the others may have softer PAW files.", "The reference was calculated at its measured structure.", "The remaining notes are on the crystal's structure and ground state.", "r²SCAN+rVV10 puts Cu's and Ag's filled d levels too high, so such a compound's gap is typically 0.6 to 1.1 eV too narrow, and can close.", "With spin–orbit coupling a gap in r²SCAN+rVV10 is usually too narrow, so it needn't be nearer the real one than the gap without."], "values": {"binding_energy_from_the_valence_band_top_eV": 572.53, "binding_energy_shift_eV": -0.09, "initial_state_part_eV": -0.88, "screening_part_eV": 0.79, "counted_from": "the valence band's top", "reference_counted_from": "the Fermi level"}, "structure": {"cell": {"a": 6.476, "c": 12.758}, "sites": [["Ag", "4a", 0, 0, 0], ["In", "4b", 0, 0, 0.5], ["Te", "8d", 0.2457, 0.25, 0.125]], "relaxed_in": "r²SCAN+rVV10", "starting_structure": "a measured one from the Crystallography Open Database"}, "ground_state": {"method": "r²SCAN+rVV10", "program": "our DFT code", "energy_above_hull_meV_per_atom": 0, "magnetic_order": "none"}, "run_times": {"this_property": ["Our DFT code, r²SCAN DFPT permittivity and Born charges with their ground state (8 atoms, 147 k-points, 147-point k-mesh for the density and further k-points of its own for the field's response): 49 s on 16 vCPUs (AMD EPYC).", "pydefect, image-charge correction: 2 s on 4 vCPUs (AMD EPYC).", "Its runs, timed or not, include those on its reference."]}}